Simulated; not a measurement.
{"formula": "ZnIn2S4", "space_group": "Fd-3m", "property": "self-trapping of a carrier as a small polaron", "of": {"carrier": "electron"}, "method": {"name": "r²SCAN supercell at one k-point, searched from several distortions in PBEsol, with the carrier's self-interaction avoided by taking its energy from an orbital of the distorted, neutral cell and its forces from a run with a twentieth of it", "program": "VASP 6.6.1, with our DFT code for the permittivities", "known_error": "In 34 cases in oxides and halides, of which only three were free holes, it agreed with measurement on whether a carrier traps itself."}, "notes": ["A starting distortion around a single atom was calculated for In, and for no other element.", "The remaining notes are on the crystal's structure and ground state.", "The gap in r²SCAN is typically 20 to 30% too narrow, by our tests."], "values": {"trapping_energy_eV": 0.0}, "structure": {"origin_choice": 2, "cell": {"a": 10.641}, "sites": [["Zn", "8a", 0.125, 0.125, 0.125], ["In", "16d", 0.5, 0.5, 0.5], ["S", "32e", 0.254, 0.254, 0.254]], "relaxed_in": "r²SCAN", "starting_structure": "a calculated one from the Materials Project"}, "ground_state": {"method": "r²SCAN", "program": "our DFT code", "energy_above_hull_meV_per_atom": 0, "magnetic_order": "none"}, "notes_on_the_results": {"notes": ["The supercell has 56 atoms, and its images lie 10.6 Å apart. In that cell, at one mean-value k-point, away from Γ, VASP relaxed two starting distortions with PBEsol, in which none bound the electron, and then the likeliest of them with r²SCAN. In r²SCAN, at that k-point, the undistorted cell's lowest empty orbital is 51% on In, 32% on S and 17% on Zn, counting only what lies within spheres about the atoms, which would miss much of it if it is s-like.", "No self-trapped electron was found. From the likeliest starting structure it spread too far to count as localised in both functionals, even when the forces that it exerts on the atoms were artificially increased. So the trapping energy is given as 0. A large polaron, wider than the cell, isn't ruled out."]}, "run_times": {"this_property": ["Our DFT code, r²SCAN single point (14 atoms, 3×3×3 k-mesh): 7 s on 4 vCPUs (Intel Xeon).", "Our DFT code, r²SCAN DFPT Γ-point phonons, permittivity and Born charges with their ground state (14 atoms, 4×4×4 k-mesh, further k-points of its own for the field's response): 37 s on 16 vCPUs (AMD EPYC).", "pydefect, finite-size charge corrections: 3 s on 4 vCPUs (AMD EPYC)."]}}